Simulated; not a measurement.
{"formula": "ZrTiIr2", "space_group": "P4/mmm", "property": "Mössbauer parameters", "of": {"nucleus": "193Ir"}, "method": {"name": "r²SCAN", "program": "dft", "known_error": "These runs use the DFT code's usual PAW data, as the ground state did."}, "notes": ["The hyperfine field rests on the calculated magnetic order, leaves out its orbital and dipolar parts, which can be as large, and isn't given as a value. It has hardly been tested at this nucleus, and may be several times off.", "Spin–orbit coupling is left out, which can move the gradients at and beside Ir. In our tests it moved some heavy elements' by next to nothing, and Bi's in Bi₂Se₃ by over half.", "The gradients are those of the magnetic state, whose order, uneven filling of the orbitals or slight distortion can give a site a gradient or an asymmetry that the structure's symmetry forbids."], "caution": "The crystal's structure or ground state is in some doubt; see the notes after the results.", "values": {"sites": {"Ir": {"isomer_shift_mm_per_s": 1.2, "quadrupole_splitting_mm_per_s": -1.36, "Vzz_1e21_V_per_m2": -8.8, "asymmetry": 0, "Vzz_axis": "along c", "contact_hyperfine_field_T": null}}}, "structure": {"cell": {"a": 3.006, "c": 7.167}, "sites": [["Zr", "1a", 0, 0, 0], ["Ti", "1b", 0, 0, 0.5], ["Ir", "2h", 0.5, 0.5, 0.2821]], "relaxed_in": "r²SCAN", "starting_structure": "a calculated one from the Alexandria database"}, "ground_state": {"method": "r²SCAN", "program": "dft", "energy_above_hull_meV_per_atom": 50, "magnetic_order": "ferromagnetic", "kind_of_order_is_decided_in_this_method": false}, "notes_on_the_results": {"notes": ["The parameters are for atoms at rest. Velocities are for the γ ray of 73 keV. The splitting has the sign of eQVzz, for the ground level's tabulated quadrupole moment Q of +751 mb (Stone, IAEA, INDC(NDS)-0833, 2021).", "At Ir the calculation gives a contact hyperfine field of −3.3 T, counted as positive along the crystal's net spin moment.", "By Löwdin's projections in the DFT code, Ir's d orbitals hold 7.98 electrons, and dxy + dx²−y² − (dxz + dyz)/2 − dz² is −0.09, with z along the axis of Vzz. These counts move charge from anions to cations, so they compare only between sites with like neighbours, and to about 0.03 electron. A positive imbalance makes Vzz more positive, but uneven p orbitals, which aren't counted, often outweigh it.", "The isomer shift is against Ir metal, from the density at the nucleus by a straight line that is fitted to the measured shifts of 7 sites. So few sites make the known error itself unsure, and five of them are complex ions, which we calculated in salts of our own choice.", "The remaining notes are on the crystal's structure and ground state.", "The crystal lies 50 meV per atom above another structure of this formula, one built by analogy with a form of HfZrIr₂, in space group Cmcm.", "The magnetic order is undecided, since the lowest states are too close to rank with confidence. DFT often gives a metal weak moments that the real one lacks, so this one's may not be real."]}, "run_times": {"this_property": ["r²SCAN single point with electric field gradients (4 atoms, 14,872 k-points, spin-polarised): 62 s on 16 vCPUs (Intel Xeon).", "r²SCAN single point with electric field gradients on a coarser k-mesh as a check (4 atoms, 5,776 k-points, spin-polarised): 81 s on 4 vCPUs (Intel Xeon).", "r²SCAN single point (4 atoms, 3,468 k-points, spin-polarised): 2.3 min on 4 vCPUs (Intel Xeon).", "Together these used 31 vCPU-minutes."]}}